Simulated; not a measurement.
{"formula": "Sr6CaHf(BO3)6", "space_group": "R-3", "property": "refractive index and optical absorption", "method": {"name": "r²SCAN by independent particles, moved to HSE06's gap, without excitons, local fields, phonons or spin–orbit coupling", "program": "dft", "known_error": "In our tests on 54 crystals with direct gaps over 1.2 eV, it missed the refractive index measured below the gap by 3% on average, while Abbe numbers were about a quarter too high, and absorption near the edge was often only half the measured."}, "notes": ["The onsets share the error of HSE06's gap. In our tests on 19 crystals other than halides to which it gave over 6 eV, HSE06 missed the measured gap, mostly an edge of absorption, by 0.65 eV on average, and was usually too narrow.", "The remaining notes are on the crystal's structure and ground state.", "The gap in r²SCAN is typically 20 to 30% too narrow, by our tests."], "values": {"refractive_index_at_long_wavelengths": 1.72, "electronic_permittivity": 2.95, "refractive_index_at_589_nm": 1.73, "refractive_index_at_589_nm_by_polarisation": {"across c": 1.73, "along c": 1.74}, "birefringence_at_long_wavelengths": 0.008, "birefringence_at_589_nm": 0.008, "abbe_number": 61, "onset_of_direct_absorption_at_1_per_μm_eV": 6.68, "onset_above_band_gap_eV": 0.22, "onset_of_direct_absorption_at_10_per_μm_eV": 6.82, "direct_absorption_at_589_nm_per_μm": 0, "efficiency_of_an_ideal_solar_cell_0.5_μm_thick_by_direct_absorption_percent": 0.0}, "structure": {"cell": {"a": 12.291, "c": 9.325}, "sites": [["Sr", "18f", 0.0362, 0.4666, 0.3128], ["Ca", "3a", 0, 0, 0], ["Hf", "3b", 0, 0, 0.5], ["B", "18f", 0.0597, 0.1961, 0.2376], ["O", "18f", 0.0068, 0.2641, 0.1906], ["O", "18f", 0.0345, 0.8669, 0.1538], ["O", "18f", 0.0437, 0.1587, 0.3825]], "relaxed_in": "r²SCAN", "starting_structure": "a calculated one from the Materials Cloud three-dimensional crystals database, as copied in the data set Massive Atomic Diversity"}, "ground_state": {"method": "r²SCAN", "program": "dft", "energy_above_hull_meV_per_atom": 0, "magnetic_order": "none"}, "notes_on_the_results": {"notes": ["Every transition is moved up by 1.14 eV, which makes the least direct gap 6.50 eV, as in HSE06. The band gap in HSE06 is 6.46 eV, and without phonons nothing is absorbed between the two.", "The transition across r²SCAN's least direct gap, at Γ, is forbidden or nearly so: its Kane energy 2|p|²/m is under 0.01 eV. The first transition at that point whose mean Kane energy is 1 eV or more lies 1.12 eV higher.", "The polarisations' onsets lie close together: their spread, from where one reaches 1 per μm to where all do, is 0.02 eV.", "Up to 14 eV, the mean ε₂, smoothed, has peaks of 0.69 at 6.9 eV, 3.8 at 10.4 eV and 3.3 at 12.4 eV."]}, "run_times": {"this_property": ["HSE06 single point with band energies (32 atoms, 3×3×3 k-mesh, bands at 1 k-point): 42 s on 16 vCPUs (AMD EPYC).", "r²SCAN single point with independent-particle optics (32 atoms, 54 k-points, 130 empty bands): 20 min on 4 vCPUs (AMD EPYC).", "r²SCAN single point with independent-particle optics (32 atoms, 54 k-points, 1 k-point for the optics, 98 empty bands): 13 s on 16 vCPUs (AMD EPYC).", "Together these used 94 vCPU-minutes."]}}